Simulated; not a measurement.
{"formula": "Ba2CuO2F", "space_group": "R-3m", "property": "electronic permittivity and Born charges", "method": {"name": "HSE06 perturbation theory, with the ions held, on the structure from r²SCAN", "program": "dft", "known_error": "In our tests of HSE06 on 19 crystals without moments, the electronic permittivity was typically 2% from the measured one, and at worst 35% too low."}, "notes": ["The indices and the reflectance, at normal incidence, hold well below the gap and above the vibrations, and the polarisability is by Clausius and Mossotti's relation. A single permittivity is a mean over directions, and the single index and the reflectance follow from the mean electronic permittivity. The principal indices are listed lowest first, and the birefringence is their spread.", "Tensors have x along a and y in the plane of a and b, and a Born tensor is that of the atom at its site's listed position, with a row for each direction of the field.", "The structure's stability wasn't tested in HSE06.", "The remaining notes are on the crystal's structure and ground state.", "r²SCAN binds monovalent Cu in oxides too weakly against divalent Cu and the metal, by about 0.1 eV for each Cu atom in our test against measurement. So it makes Cu₂O unstable against CuO and Cu, though the real one is stable.", "r²SCAN puts Cu's and Ag's filled d levels too high, so such a compound's gap is typically 0.8 to 1.5 eV too narrow, and can close."], "structure": {"cell": {"a": 4.224, "c": 25.057}, "sites": [["Ba", "6c", 0, 0, 0.2329], ["Cu", "3a", 0, 0, 0], ["O", "6c", 0, 0, 0.0714], ["F", "3b", 0, 0, 0.5]], "relaxed_in": "r²SCAN", "starting_structure": "a calculated one, made by putting other elements into a structure from the Materials Project or the Crystallography Open Database and relaxing it with the learned potential PET-OMat"}, "values": {"electronic_permittivity": 3.19, "refractive_index": 1.79, "principal_refractive_indices": [1.711, 1.822, 1.822], "birefringence": 0.111, "reflectance_below_the_gap": 0.08, "electronic_polarisability_Å3_per_formula_unit": 13.0, "electronic_permittivity_tensor": [[3.32, 0, 0], [0, 3.32, 0], [0, 0, 2.93]], "born_charges_e": [{"site": "Ba", "mean": 2.65, "tensor": [[2.91, 0, 0], [0, 2.91, 0], [0, 0, 2.13]]}, {"site": "Cu", "mean": 0.08, "tensor": [[-0.51, 0, 0], [0, -0.51, 0], [0, 0, 1.25]]}, {"site": "O", "mean": -1.95, "tensor": [[-1.94, 0, 0], [0, -1.94, 0], [0, 0, -1.97]]}, {"site": "F", "mean": -1.47, "tensor": [[-1.43, 0, 0], [0, -1.43, 0], [0, 0, -1.56]]}]}, "ground_state": {"method": "r²SCAN", "program": "dft", "energy_above_hull_meV_per_atom": 23, "magnetic_order": "none"}, "run_times": {"this_property": ["HSE06 single point (6 atoms, 49 k-points): 5 s on 16 vCPUs (Intel Xeon).", "HSE06 DFPT permittivity and Born charges with their ground state (6 atoms, 49 k-points, further k-points of its own for the field's response): 22 s on 16 vCPUs (Intel Xeon).", "Together these used 7.2 vCPU-minutes."]}}